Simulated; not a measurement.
{"property": "binding energies and charge levels of a defect pair", "host": "β-Si₃N₄", "formula": "Si3N4", "space_group": "P6_3/m", "defect": "P on a site of Si next to P on a site of Si", "symbol": "P_Si–P_Si", "method": "The defects' values and the gaps are calculated by DFT, and not measured. The main ones are the hybrid HSE06's, with PBE0's and r²SCAN's beside them where those were obtained. The program is the DFT code, a plane-wave PAW code, at 420 eV, with one mean-value k-point in each supercell. In every functional the cell is held at r²SCAN's lattice, and the host's sites and the distances between them are r²SCAN's. At each charge r²SCAN relaxed many starts in the small cell (sites, bonds made or broken, spins and random moves), and the best of those in the main cell. HSE06 then relaxed the best few at the charges that might be stable, with further starts where a carrier might settle on one atom. PBE0, whose gap is wider, relaxed HSE06's lowest states again. Charged cells have Kumagai and Oba's correction (Phys. Rev. B 89, 195205), by our own code, with the static permittivity. Band edges are the perfect crystal's in the same functional, a hybrid's from a coarse mesh plus r²SCAN's change to a fine one, and they aren't shifted to the measured gap. As a check of the size, r²SCAN's lowest structures were relaxed again in the large cell. There is no spin–orbit coupling, dispersion term or vibrational energy. Each run's spin is collinear and fixed. Open shells with no net spin were tried only on dangling bonds in a covalent crystal, or where some moments had turned over by themselves. Holes on separate anions were mostly tried only with parallel spins, so their net spin is undecided.", "known_error": "Against 60 measured levels of pairs, most of them in Si and none a deep one in an oxide, this method's HSE06 missed by 0.09 eV on average and by at most 0.42, so close levels or spins may be in the wrong order, and 14 of the 60 came out metastable or at or beyond a band's edge. Against 18 measured binding energies HSE06 missed by 0.21 eV on average and by at most 0.74, nearly always binding too strongly. Other functionals' values weren't checked against measurements. Levels in wide-gap oxides and nitrides are probably less sure, since they move with the share of exact exchange. The large cell moved about 95% of r²SCAN's levels and bindings by 0.09 eV or less, though it tends to move a layered host's further. Searching 61 defects again, with three times the random moves, found a lower state in HSE06 for 5 of them, by 0.2 to 0.5 eV, and at 7 of 183 stable charges.", "definitions": "The two parts are nearest neighbours of their kinds of site, and an interstitial lies beside its partner or on an atom beside it. A binding energy is the separate parts' energy less the pair's, so it's positive where they attract. At a fixed charge the parts share it in the cheapest way that their counted states allow, which may leave a hole (h⁺) or an electron (e⁻) to the crystal. At a given Fermi level each has its own stable charge, and electrons come and go at that level. A neutral defect is the lowest of its neutral state and its charged ones with their carriers given to the crystal, at the band's edge or self-trapped. Each charge has the lowest sites, shape and spin that were found for it, so a level may join states on unlike sites. Levels are thermodynamic. Stable charges, structures and unlabelled values are HSE06's. A level at or just beyond an edge is of a localised state, and may lie inside the real gap, above all where HSE06's is too narrow. Another functional's values are for the same charges, from its own valence band, and may lie outside its own gap. They're left out where no such state was obtained in it, or its lowest isn't counted. A state isn't counted if a carrier has over 30% of its weight spread on the far half of the atoms, so shallow, hydrogen-like levels are missing, and such a donor or acceptor shows as charged across the gap. Nor is one in which the host breaks down at an extreme charge, by joining its anions with more holes than the parts bring or by further atoms leaving their sites, though most that have a milder charge's shape do count, as do most pairs with v_O at +2. Such states weren't searched in full. A state's energy is its cell's less the perfect cell's, with its electrons exchanged at the valence band's top and no reservoir for its atoms. Its nearest atoms are in Å from its middle. An atom's moment is the spin in its share of the cell, which can be a neighbour's dangling bond's. A small v is a vacancy.", "notes_with_values_in_HSE06_unless_they_name_another_method": ["Some of these results are doubtful; see the notes after them."], "band_gap_eV": {"HSE06": 5.78, "PBE0": 6.54, "r2SCAN": 4.99}, "binding_energies": {"at_fixed_charge": [{"reaction": "P_Si(+1) + P_Si(+1) → P_Si–P_Si(+2)", "binding_eV": {"HSE06": -0.7, "PBE0": -0.7, "r2SCAN": -0.69, "r2SCAN_in_the_large_cell": -0.7}}, {"reaction": "P_Si(-1) + P_Si(+1) → P_Si–P_Si(0)", "binding_eV": {"HSE06": 1.56, "PBE0": 1.56, "r2SCAN": 1.54, "r2SCAN_in_the_large_cell": 1.57}}, {"reaction": "P_Si(-1) + P_Si(-1) → P_Si–P_Si(-2)", "binding_eV": {"HSE06": 0.43, "PBE0": 0.43, "r2SCAN": 0.4, "r2SCAN_in_the_large_cell": 0.4}}, {"reaction": "P_Si(-3) + P_Si(-1) → P_Si–P_Si(-4)", "binding_eV": {"HSE06": -0.39, "PBE0": -0.39, "r2SCAN": -0.46, "r2SCAN_in_the_large_cell": -0.46}}, {"reaction": "P_Si(-3) + P_Si(-3) → P_Si–P_Si(-6)", "binding_eV": {"HSE06": -1.69, "PBE0": -1.7, "r2SCAN": -1.78, "r2SCAN_in_the_large_cell": -1.33}}], "by_fermi_level_in_HSE06": [{"fermi_level": "the valence band's top", "reaction": "P_Si(+1) + P_Si(+1) → P_Si–P_Si(+2)", "binding_eV": {"HSE06": -0.7}}, {"fermi_level": "mid-gap", "reaction": "P_Si(+1) + P_Si(+1) → P_Si–P_Si(+2)", "binding_eV": {"HSE06": -0.7}}, {"fermi_level": "the conduction band's bottom", "reaction": "P_Si(-3) + P_Si(-3) → P_Si–P_Si(-6)", "binding_eV": {"HSE06": -1.69}}], "between_neutral_defects_in_HSE06": {"binding_eV": {"HSE06": 2.98}, "with_their_carriers_in_the_crystal": []}, "further_apart_in_r2SCAN": {"charge": 2, "about": "Some pairings beyond nearest neighbours, on the nearest pair's kinds of site, each relaxed once at its spin, with no search. A negative energy means that it's bound more strongly.", "pairings": [{"sites_apart_Å": 3.89, "energy_above_the_nearest_pair_eV": {"r2SCAN": -0.28}}]}}, "stable_charges_in_HSE06": [2, 0, -2, -4, -6], "charge_transition_levels": [{"transition": "(+2/0)", "above_valence_band_eV": {"HSE06": 2.89, "PBE0": 3.27, "r2SCAN": 2.23, "r2SCAN_in_the_large_cell": 2.21}, "below_conduction_band_in_HSE06_eV": 2.89}, {"transition": "(0/-2)", "above_valence_band_eV": {"HSE06": 4.58, "PBE0": 4.97, "r2SCAN": 3.91, "r2SCAN_in_the_large_cell": 3.92}, "below_conduction_band_in_HSE06_eV": 1.2}, {"transition": "(-2/-4)", "above_valence_band_eV": {"HSE06": 5.4, "PBE0": 5.79, "r2SCAN": 4.75, "r2SCAN_in_the_large_cell": 4.77}, "below_conduction_band_in_HSE06_eV": 0.37}, {"transition": "(-4/-6)", "above_valence_band_eV": {"HSE06": 5.64, "PBE0": 6.03, "r2SCAN": 4.99, "r2SCAN_in_the_large_cell": 4.77}, "below_conduction_band_in_HSE06_eV": 0.14}], "levels_of_metastable_charges_between": [{"transition": "(+2/+1)", "above_valence_band_eV": {"HSE06": 3.52, "r2SCAN": 2.81}, "below_conduction_band_in_HSE06_eV": 2.25}, {"transition": "(+1/0)", "above_valence_band_eV": {"HSE06": 2.25, "r2SCAN": 1.64}, "below_conduction_band_in_HSE06_eV": 3.52}, {"transition": "(0/-1)", "above_valence_band_eV": {"HSE06": 4.87, "r2SCAN": 4.13}, "below_conduction_band_in_HSE06_eV": 0.91}, {"transition": "(-1/-2)", "above_valence_band_eV": {"HSE06": 4.29, "r2SCAN": 3.7}, "below_conduction_band_in_HSE06_eV": 1.48}, {"transition": "(-3/-4)", "above_valence_band_eV": {"HSE06": 4.86, "r2SCAN": 4.29}, "below_conduction_band_in_HSE06_eV": 0.91}, {"transition": "(-5/-6)", "above_valence_band_eV": {"HSE06": 5.01, "r2SCAN": 4.43}, "below_conduction_band_in_HSE06_eV": 0.76}], "parts_alone": {"P_Si": {"stable_charges_in_HSE06": [1, -1, -3], "charge_transition_levels": [{"transition": "(+1/-1)", "above_valence_band_eV": {"HSE06": 4.02, "PBE0": 4.4, "r2SCAN": 3.34, "r2SCAN_in_the_large_cell": 3.34}, "below_conduction_band_in_HSE06_eV": 1.76}, {"transition": "(-1/-3)", "above_valence_band_eV": {"HSE06": 4.99, "PBE0": 5.38, "r2SCAN": 4.32, "r2SCAN_in_the_large_cell": 4.34}, "below_conduction_band_in_HSE06_eV": 0.79}], "levels_of_metastable_charges_between": [{"transition": "(+1/0)", "above_valence_band_eV": {"HSE06": 4.73, "r2SCAN": 4.01}, "below_conduction_band_in_HSE06_eV": 1.05}, {"transition": "(0/-1)", "above_valence_band_eV": {"HSE06": 3.31, "r2SCAN": 2.67}, "below_conduction_band_in_HSE06_eV": 2.47}, {"transition": "(-1/-2)", "above_valence_band_eV": {"HSE06": 5.28, "PBE0": 5.67, "r2SCAN": 4.54, "r2SCAN_in_the_large_cell": 4.56}, "below_conduction_band_in_HSE06_eV": 0.49}, {"transition": "(-2/-3)", "above_valence_band_eV": {"HSE06": 4.7, "PBE0": 5.08, "r2SCAN": 4.1, "r2SCAN_in_the_large_cell": 4.12}, "below_conduction_band_in_HSE06_eV": 1.08}]}}, "states": [{"method": "HSE06", "charge": 2, "stable_for_fermi_levels_eV": [0.0, 2.89], "net_spin_μB": 0, "structure": "One P lies on a 4-fold site of Si, with 4 N at 1.65 to 1.70 Å. One P lies on a 4-fold site of Si, with 4 N at 1.65 to 1.70 Å. Those two atoms are 2.99 Å apart.", "energy_eV": {"HSE06": -238.795}, "of_which_Kumagai_Oba_correction_eV": 0.858, "nearest_atoms": ["P 0.59 -1.37 0.00", "P -0.59 1.37 0.00", "N -0.17 -1.83 1.38", "N -1.92 0.40 0.00", "N -0.18 -1.83 -1.38", "N -0.59 2.29 -1.37", "N -0.59 2.29 1.37", "N 2.12 -2.00 0.00", "N 0.75 0.32 0.00"]}, {"method": "HSE06", "charge": 1, "stable_for_fermi_levels_eV": null, "net_spin_μB": 1, "structure": "One P lies on a 4-fold site of Si, with 4 N at 1.58 to 1.67 Å. One P lies on a 4-fold site of Si, with 4 N at 1.67 to 2.08 Å. Those two atoms are 3.12 Å apart. Its largest moments, in μB, are 0.43 on P, 0.22 on N and 0.10 on N.", "energy_eV": {"HSE06": -235.271}, "of_which_Kumagai_Oba_correction_eV": 0.213}, {"method": "HSE06", "charge": 0, "stable_for_fermi_levels_eV": [2.89, 4.58], "net_spin_μB": 0, "structure": "One P lies between the sites, with 3 N at 1.72 to 1.77 Å. One P lies on a 4-fold site of Si, with 4 N at 1.54 to 1.69 Å. A 4-fold site of Si is empty, 1.41 Å from the P and 2.97 Å from the P. Those two atoms are 4.31 Å apart.", "energy_eV": {"HSE06": -233.019}, "of_which_Kumagai_Oba_correction_eV": 0, "nearest_atoms": ["P 1.39 1.29 0.00", "P -1.60 -1.82 0.00", "N -1.50 -0.28 0.00", "N -0.08 -2.57 0.00", "N -2.36 -2.41 -1.39", "N -2.36 -2.41 1.40", "N -0.01 2.28 0.00", "N 1.18 0.23 1.40", "N 1.18 0.23 -1.40"]}, {"method": "HSE06", "charge": -1, "stable_for_fermi_levels_eV": null, "net_spin_μB": 1, "structure": "One P lies between the sites, with 2 N at 1.73 to 1.76 Å. One P lies on a 4-fold site of Si, with 4 N at 1.53 to 1.70 Å. A 4-fold site of Si is empty, 1.67 Å from the P and 2.96 Å from the P. Those two atoms are 4.57 Å apart. Its largest moments, in μB, are 0.57 on P and 0.10 on N.", "energy_eV": {"HSE06": -228.152}, "of_which_Kumagai_Oba_correction_eV": 0.21}, {"method": "HSE06", "charge": -2, "stable_for_fermi_levels_eV": [4.58, 5.4], "net_spin_μB": 0, "structure": "One P lies between the sites, with 2 N at 1.78 to 1.79 Å and 1 Si at 2.22 Å. One P lies on a 4-fold site of Si, with 4 N at 1.53 to 1.70 Å. A 4-fold site of Si is empty, 1.80 Å from the P and 2.96 Å from the P. Those two atoms are 4.69 Å apart.", "energy_eV": {"HSE06": -223.859}, "of_which_Kumagai_Oba_correction_eV": 0.82, "nearest_atoms": ["P 1.45 1.54 0.37", "P -1.63 -1.95 -0.18", "N -1.56 -0.42 -0.17", "N -0.12 -2.71 -0.18", "N -2.40 -2.54 -1.58", "N -2.39 -2.54 1.21", "N 1.14 0.07 1.32", "N -0.11 2.18 -0.22", "N 1.03 -0.26 -1.79", "Si 0.07 3.02 1.28"], "next_state_found": {"method": "HSE06", "higher_by_eV": {"HSE06": 0.05}, "net_spin_μB": 0, "structure": "One P lies between the sites, with 2 N at 1.78 Å and 1 Si at 2.24 Å. One P lies on a 4-fold site of Si, with 4 N at 1.53 to 1.70 Å. A 4-fold site of Si is empty, 1.82 Å from the P and 2.89 Å from the P. Those two atoms are 3.85 Å apart."}}, {"method": "HSE06", "charge": -3, "stable_for_fermi_levels_eV": null, "net_spin_μB": 1, "structure": "One P lies between the sites, with 1 N at 1.79 Å and 1 Si at 2.35 Å. One P lies on a 4-fold site of Si, with 4 N at 1.53 to 1.71 Å. A 4-fold site of Si is empty, 2.31 Å from the P and 2.88 Å from the P. Those two atoms are 3.63 Å apart. Its largest moments, in μB, are 0.63 on P.", "energy_eV": {"HSE06": -217.92}, "of_which_Kumagai_Oba_correction_eV": 1.777}, {"method": "HSE06", "charge": -4, "stable_for_fermi_levels_eV": [5.4, 5.64], "net_spin_μB": 0, "structure": "One P lies between the sites, with 1 N at 1.86 Å and 1 Si at 2.23 Å. One P lies on a 4-fold site of Si, with 4 N at 1.52 to 1.71 Å. A 4-fold site of Si is empty, 2.41 Å from the P and 2.87 Å from the P. Those two atoms are 3.73 Å apart.", "energy_eV": {"HSE06": -213.058}, "of_which_Kumagai_Oba_correction_eV": 3.125, "nearest_atoms": ["P -1.55 0.43 0.94", "P 0.79 -0.19 -1.91", "N 0.93 0.80 -0.76", "N 2.10 -1.23 -2.00", "N -0.57 -1.22 -1.95", "N 0.72 0.65 -3.39", "N 2.24 -1.36 0.93", "N -0.82 -1.28 0.99", "N 1.00 0.86 2.59", "Si -3.58 -0.50 0.96"]}, {"method": "HSE06", "charge": -5, "stable_for_fermi_levels_eV": null, "net_spin_μB": 1, "structure": "One P lies between the sites, with 4 N at 1.50 to 1.75 Å. One P lies between the sites, with 4 Si at 2.21 to 2.87 Å and 4 N at 2.60 to 2.77 Å. A 4-fold site of Si is empty, 1.25 Å from the P and 3.09 Å from the P. A 4-fold site of Si is empty, 1.95 Å from the P and 5.58 Å from the P. The two empty sites are 3.00 Å apart. Those two atoms are 3.88 Å apart. Its largest moments, in μB, are 0.64 on P.", "energy_eV": {"HSE06": -206.788}, "of_which_Kumagai_Oba_correction_eV": 4.834}, {"method": "HSE06", "charge": -6, "stable_for_fermi_levels_eV": [5.64, 5.78], "net_spin_μB": 0, "structure": "One P lies between the sites, with 4 N at 1.51 to 1.74 Å. One P lies between the sites, with 4 Si at 2.24 to 2.39 Å and 5 N at 2.59 to 2.88 Å. A 4-fold site of Si is empty, 1.17 Å from the P and 3.73 Å from the P. A 4-fold site of Si is empty, 2.03 Å from the P and 5.90 Å from the P. The two empty sites are 3.00 Å apart. Those two atoms are 4.24 Å apart. Of the host's other atoms, these have drawn together: N–Si from 3.11 to 1.91 Å.", "energy_eV": {"HSE06": -201.777}, "of_which_Kumagai_Oba_correction_eV": 6.754, "nearest_atoms": ["P -0.26 0.47 -0.72", "P 0.15 -2.66 2.12", "N 0.90 1.43 -0.79", "N -0.38 -0.43 0.64", "N -1.82 1.18 -0.74", "N -0.34 -0.58 -2.11", "N 2.30 -1.06 -0.68", "N -0.46 3.49 0.88", "N -0.51 3.53 -2.31", "Si -1.54 -1.89 0.87", "Si -1.48 -1.88 3.51", "Si -1.38 -4.44 2.19", "Si 0.61 -0.32 2.14", "N -2.42 -2.99 2.20"], "next_state_found": {"method": "HSE06", "higher_by_eV": {"HSE06": 0.23}, "net_spin_μB": 0, "structure": "One P lies between the sites, with 3 Si at 2.21 to 2.26 Å and 3 N at 2.62 to 2.81 Å. One P lies between the sites, with 4 N at 1.51 to 1.71 Å. A 4-fold site of Si is empty, 2.51 Å from the P and 1.19 Å from the P. A 4-fold site of Si is empty, 5.26 Å from the P and 1.99 Å from the P. The two empty sites are 3.00 Å apart. Those two atoms are 3.27 Å apart. Of the host's other atoms, these have drawn together: Si–N from 3.11 to 1.88 Å."}}, {"method": "HSE06", "charge": -7, "stable_for_fermi_levels_eV": null, "net_spin_μB": 1, "structure": "One P lies between the sites, with 4 N at 1.51 to 1.75 Å. One P lies between the sites, with 4 Si at 2.29 to 2.38 Å and 6 N at 2.72 to 2.95 Å. A 4-fold site of Si is empty, 1.17 Å from the P and 3.74 Å from the P. A 4-fold site of Si is empty, 2.02 Å from the P and 5.96 Å from the P. The two empty sites are 3.00 Å apart. Those two atoms are 4.29 Å apart. Of the host's other atoms, these have drawn together: Si–Si from 2.91 to 2.41 Å and N–Si from 3.11 to 1.86 Å. Its largest moments, in μB, are 0.19 on Si, 0.18 on Si and 0.17 on P.", "energy_eV": {"HSE06": -194.74}, "of_which_Kumagai_Oba_correction_eV": 9.18}], "search": {"charges_tried": [-8, -7, -6, -5, -4, -3, -2, -1, 0, 1, 2, 3, 4], "r2SCAN_relaxations_in_the_small_cell": 759, "r2SCAN_relaxations_in_the_main_cell": 83, "HSE06_relaxations": 29}, "host_crystal": {"lattice": "relaxed in r²SCAN", "primitive_cell_Å": ["0.0000 0.0000 -2.9056", "3.8027 -6.5865 0.0000", "-7.6055 0.0000 0.0000"], "atoms_Å": ["Si -4.0126 -3.9121 -2.1792", "Si 0.2099 -2.6744 -0.7264", "Si 1.3817 -5.4311 -0.7264", "Si -5.1844 -1.1554 -2.1792", "Si -2.2112 -1.5190 -2.1792", "Si -1.5916 -5.0676 -0.7264", "N -3.8027 -2.1955 -2.1792", "N 0.0000 -4.3910 -0.7264", "N -2.4278 -4.6168 -2.1792", "N -1.3750 -1.9697 -0.7264", "N -4.8211 -4.4109 -0.7264", "N 1.0184 -2.1756 -2.1792", "N 1.4094 -6.3806 -2.1792", "N -5.2121 -0.2059 -0.7264"], "static_permittivity_in_r2SCAN_xx_yy_zz": [7.7, 7.7, 7.7], "supercells": {"small": {"atoms": 84, "nearest_image_Å": 9.6}, "main": {"atoms": 168, "nearest_image_Å": 13.2, "matrix": [[0, 2, 1], [0, 1, -1], [-4, -1, 0]], "k_point": [0.105, -0.188, -0.292]}, "large": {"atoms": 336, "nearest_image_Å": 16.3}}}, "notes_on_the_results": {"notes_with_values_in_HSE06_unless_they_name_another_method": ["P_Si–P_Si(-4) has more electrons than such parts usually hold, near the conduction band, so some may be the host's own.", "P_Si–P_Si(-4) has a charge correction of 3.1 eV, so its energy is less sure.", "P_Si–P_Si(-4) fits a point charge poorly, so its correction may be off by 0.2 eV, by a rough estimate.", "P_Si–P_Si(-6) moves, in r²SCAN, by -0.38 eV in the large cell, so its energy isn't converged with the size.", "P_Si–P_Si(-6) has more electrons than such parts usually hold, near the conduction band, so some may be the host's own.", "P_Si–P_Si(-6) has a charge correction of 6.8 eV, so its energy is less sure.", "P_Si–P_Si(-6) fits a point charge poorly, so its correction may be off by 0.6 eV, by a rough estimate.", "P_Si(-3) has more electrons than such parts usually hold, near the conduction band, so some may be the host's own."]}, "run_times": ["search of many r²SCAN relaxations, four at a time, in the small cell, 15 runs (84 atoms): 586 to 2,868 s each on 16 vCPUs (AMD EPYC, Intel Xeon).", "r²SCAN relaxation, in the main cell, 85 runs: 33 to 293 s each on 8 vCPUs (AMD EPYC, Intel Xeon).", "HSE06 band edges, in the primitive cell (14 atoms): 13 s on 32 vCPUs (AMD EPYC).", "r²SCAN band edges, in the primitive cell, 2 runs (14 atoms): 4 to 16 s each on 32 vCPUs (AMD EPYC).", "HSE06 relaxation, in the main cell, 30 runs: 5 to 17 s each on one H100.", "r²SCAN relaxation, in the large cell: 35 s on 32 vCPUs (AMD EPYC).", "r²SCAN relaxation, in the large cell, 5 runs: 5 to 6 s each on one H100.", "PBE0 relaxation, in the main cell, 6 runs: 5 s each on one H100.", "PBE0 band edges, in the primitive cell (14 atoms): 11 s on 32 vCPUs (AMD EPYC)."]}